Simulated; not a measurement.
{"step": "CHNC(CH3)NC* + O* → CNC(CH3)NC* + OH*", "face": "Co(0001)", "about": "Part of a network of reactions for the thermal atomic layer deposition of Co on itself. The slab was cut from the crystal at rev-vdW-DF2's lattice (a = 2.478, c = 4.003 Å), and is 6.0 Å thick, with its lowest 50% of atoms held. It's a magnet in rev-vdW-DF2, with up to 1.7 μB on an atom, and the learned potentials that proposed its structures take no spin. In rev-vdW-DF2's tests of this slab with Cl, CO and an adatom, a finer k-mesh than the energies' moved an energy of adsorption by up to 0.02 eV (1.2%), a wider cell (where the site was the same) by 0.01 eV (0.7%), and more held layers by 0.02 eV (0.9%), where the percentages are of those energies' mean size. r²SCAN+rVV10 makes the clean slab a stronger magnet than rev-vdW-DF2 does (1.80 μB an atom against 1.67), and can stand apart on it: counted from CH₄ and H₂, it puts a C atom 0.67 eV higher, against at most 0.13 on the pure metals without spin.", "method": "Plane-wave PAW DFT in our DFT code. rev-vdW-DF2 made the structures and vibrations, from starts that learned potentials proposed, and r²SCAN+rVV10, optB88-vdW and RPBE are single points on those structures. optB88-vdW is close kin to rev-vdW-DF2, so their agreement shows little, and RPBE has no dispersion, so it binds large fragments too weakly. A star marks what is adsorbed. Each fragment is alone in its cell on a clean face, where a film that grows is crowded and rough. Energies are electronic, with no zero-point energy unless they say so. The slab is Co64, with its lowest 32 atoms held, in a cell of 0.85 nm² by 25 Å, with a dipole correction. Its k-mesh is 2×2 shifted for structures and 3×3 shifted for energies, which are extrapolated from a Gaussian smearing of 0.2 eV. Each energy had a search for lower electronic states. rev-vdW-DF2's also tested for a magnet, and the other methods have spin only where it found one. Wavenumbers are with the slab held still, so by the reduced mass the stretch of a bond to one of its atoms is too low, by up to about half where that atom is much the lighter. Reactants and products are each at their lowest found, and apart, from runs that aren't among those timed here. Atoms count as bonded within 1.22 times the sum of their covalent radii plus 0.1 Å, and hollows of different stacking aren't told apart.", "search": "The learned potential PET-MAD began 18 scans and 40 guesses with the bonds half made, and refined the lowest, which it also tried at 24 other places. Another learned potential climbed from 32 copies of the lowest tops. DFT tried 3 of the lowest paths, and a lower one may exist. Moves between sites and conformers are taken to be faster than the step. One calculator jumped between all these structures, which is the likely cause of any warning on its trajectory's energy.", "known_errors": ["Against 15 barriers of small molecules on Ru, Rh, Ir and NiAl, derived from measurements (three are those of functionals that match molecular beams, one of them RPBE), the mean absolute error was 0.41 eV (46% of the mean size) in rev-vdW-DF2, 0.50 (55%) in r²SCAN+rVV10, 0.35 (39%) in optB88-vdW and 0.16 (18%) in RPBE. On average rev-vdW-DF2 put the 7 from the gas 0.56 eV (77%) too low, the 5 splittings on the surface 0.29 eV (31%) too low and the 3 recombinations 0.28 eV (22%) too high. In rev-vdW-DF2, 29 differences between them of over 0.2 eV (0.87 on average) were 58% off, and 86% had the right sign. So rev-vdW-DF2 missed our pass mark (0.2 eV and 25%, with differences under 50% off and 85% right in sign). RPBE met it. Trends between faces are barely tested. No measured case had a halogen, a precursor or a large ligand, or was on Mo or a silicide.", "A random 162 steps were searched again on PET-MAD alone, about three times as hard and from another seed. In rev-vdW-DF2 its top was over 0.1 eV lower (about 14% of a typical barrier) in 24, and that much higher in 11. Only 10 of the lower ones were converged saddles that lead to the products, and those were at most 0.5 eV lower.", "As a test of the program alone, VASP made r²SCAN+rVV10 single points on the same structures for 1099 steps of smaller fragments without spin. Its barriers differed from our DFT code's by a mean 0.004 eV (0.6% of their mean size), and by at most 0.03."], "outcome": "The top is a saddle that was converged on DFT's forces, with a negative curvature along its mode. DFT relaxations from its two sides gave the structures before and after it. Those could stop at 0.05 eV/Å, so either may be a shelf and no true minimum.", "top_above_the_reactants_eV": {"rev-vdW-DF2": 1.07, "r²SCAN+rVV10": 1.28, "optB88-vdW": 1.13, "RPBE": 1.0, "range": "0.28 eV, 25% of their mean size (0.21 eV without RPBE)"}, "reaction_energy_eV": {"rev-vdW-DF2": -0.24, "r²SCAN+rVV10": -0.47, "optB88-vdW": -0.24, "RPBE": -0.46, "range": "0.23 eV, 65% of their mean size (0.23 eV without RPBE)", "signs": "agree"}, "rates": {"about": "By transition-state theory, at kT/h over the highest in free energy of the top and the two sides, with no tunnelling, diffusion or count of equivalent paths. Where two fragments meet, a constant is per site, and is to be multiplied by both coverages. The adsorbate's atoms vibrate harmonically on a rigid slab, with imaginary modes and those under 50 cm⁻¹ raised to that, which understates the entropy of what is loosely bound.", "°C": [200, 300, 400], "forward": {"rev-vdW-DF2_zero_point_change_to_the_top_eV": -0.16, "rev-vdW-DF2_prefactor_over_the_top_at_300_°C_per_s": "5.1e+13", "log10_rate_constant_per_s": {"rev-vdW-DF2": [3.9, 5.7, 7.0], "r²SCAN+rVV10": [1.6, 3.8, 5.4], "optB88-vdW": [3.2, 5.2, 6.5], "RPBE": [4.6, 6.3, 7.5], "range": [3.0, 2.5, 2.1], "range_without_RPBE": [2.3, 1.9, 1.6]}}, "backward": {"rev-vdW-DF2_zero_point_change_to_the_top_eV": -0.13, "rev-vdW-DF2_prefactor_over_the_top_at_300_°C_per_s": "5.9e+12", "log10_rate_constant_per_s": {"rev-vdW-DF2": [0.2, 2.4, 4.0], "r²SCAN+rVV10": [-4.5, -1.4, 0.7], "optB88-vdW": [-0.5, 1.9, 3.5], "RPBE": [-1.3, 1.2, 2.9], "range": [4.7, 3.8, 3.3], "range_without_RPBE": [4.7, 3.8, 3.3]}}}, "in_rev-vdW-DF2": {"apart": {"CHNC(CH3)NC*": "C to 3 Co; N to 1 Co; C to 2 Co", "O*": "O to 3 Co", "CNC(CH3)NC*": "C to 3 Co (×2)", "OH*": "O to 3 Co"}, "along_the_path": {"before": {"eV_against_the_top_on_the_structures_mesh": -0.39, "parting_C9–H10_Å": 1.16, "forming_H10–O11_Å": 2.22, "bonded": "C to 3 Co (×2); H to 1 Co; O to 3 Co"}, "top": {"eV_against_the_top_on_the_structures_mesh": 0.0, "parting_C9–H10_Å": 1.7, "forming_H10–O11_Å": 1.52, "bonded": "C to 3 Co (×2); H to 1 Co; O to 3 Co"}, "after": {"eV_against_the_top_on_the_structures_mesh": -1.22, "parting_C9–H10_Å": 2.94, "forming_H10–O11_Å": 0.97, "bonded": "C to 3 Co (×2); O to 3 Co"}}, "at_the_top": {"bonds_to_the_slab_Å": {"C1–Co(s)": [1.86, 1.91, 1.98], "C9–Co(s)": [1.87, 1.91, 2.0], "H10–Co(s)": [1.49], "O11–Co(s)": [1.85, 1.86, 2.0]}, "own_bonds_Å": {"C1–N2": 1.29, "N2–C3": 1.35, "C3–C4": 1.49, "C3–N8": 1.34, "N8–C9": 1.31}, "bader_charge_e": -1.59, "bader_charges_e": {"C1": 0.17, "N2": -1.19, "C3": 1.01, "C4": 0.04, "N8": -1.18, "C9": 0.15, "O11": -0.9}, "work_function_eV": {"clean": 5.21, "with_it": 4.75}, "d_band_centre_of_the_bonded_atoms_when_clean_eV": -1.39, "moment_of_the_cell_μB": {"clean": 106.89, "with_it": 103.07}, "largest_move_of_a_slab_atom_Å": 0.22, "wavenumbers_cm-1": "984i 21i 73 146 169 181 261 267 295 301 345 349 369 430 457 496 598 610 690 867 979 1008 1237 1299 1319 1370 1425 1431 1490 1915 2947 3017 3062", "structure_Å": "C1 0.00 0.00 1.30; N2 -0.29 -0.14 2.55; C3 -1.00 0.78 3.24; C4 -1.26 0.55 4.69; H5 -2.19 1.04 5.00; H6 -0.44 0.98 5.29; H7 -1.30 -0.53 4.91; N8 -1.50 1.88 2.66; C9 -1.30 2.17 1.39; H10 -1.34 3.84 1.70; O11 -1.32 5.31 1.29; Co(s) -1.33 -0.71 0.01; Co(s) 1.19 -0.66 0.03; Co(s) -0.08 1.48 0.09; Co(s) -2.60 1.50 0.03; Co(s) -1.30 3.62 0.22; Co(s) -0.01 5.81 0.06; Co(s) -2.60 5.81 0.05"}}, "doubts": ["Some of these results are doubtful; see the notes after them."], "notes_on_the_results": {"doubts": ["The top changes the cell's moment by -3.8 μB in rev-vdW-DF2, but by -1.6 in r²SCAN+rVV10, so their magnetic states may differ."]}, "run_times": ["a search for a fragment's poses with the learned potential PET-MAD (74 atoms): 533 s on 16 vCPUs (AMD EPYC).", "a search for a step's saddles with the learned potential PET-MAD (75 atoms): 1,787 s on 16 vCPUs (Intel Xeon).", "rev-vdW-DF2 search for a saddle and its ends in our DFT code, with the learned potential PET-MAD choosing the steps, 2 runs (75 atoms): 797 to 3,890 s each on 16 vCPUs (AMD EPYC, Intel Xeon).", "rev-vdW-DF2 relaxation of a slab in our DFT code (64 atoms): 82 s on 16 vCPUs (Intel Xeon).", "rev-vdW-DF2 single point on a slab in our DFT code, with a search for lower electronic states, 3 runs (64 to 75 atoms): 125 to 431 s each on 16 vCPUs (AMD EPYC, Intel Xeon).", "r²SCAN+rVV10 single point on a slab in our DFT code, with a search for lower electronic states, 2 runs (64 to 75 atoms): 301 to 352 s each on 16 vCPUs (AMD EPYC).", "optB88-vdW single point on a slab in our DFT code, with a search for lower electronic states, 2 runs (64 to 75 atoms): 136 to 293 s each on 16 vCPUs (AMD EPYC).", "RPBE single point on a slab in our DFT code, with a search for lower electronic states, 2 runs (64 to 75 atoms): 103 to 142 s each on 16 vCPUs (AMD EPYC).", "searches for saddles and their ends with a learned potential, and not DFT (75 atoms): 22 s on one shared H100.", "rev-vdW-DF2 force constants of an adsorbate by finite differences in our DFT code, 2 runs (75 atoms): 852 to 971 s each on 16 vCPUs (AMD EPYC, Intel Xeon)."]}